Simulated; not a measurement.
{"formula": "BaMgO2", "space_group": "Cmcm", "property": "point defect", "of": {"defect": "interstitial H"}, "method": {"name": "DD-RSH-CAM supercell at one k-point, with the atoms held where r²SCAN left them after a search in PBEsol, and corrected for its size", "program": "VASP 6.6.1, with our DFT code for the band gap and the permittivities, and pydefect 0.10.1 for the correction", "known_error": "Hydrogen's levels were 0.13 eV from measured ones on average in eight semiconductors, though in wide gaps it came out deep where a shallow state is also seen."}, "notes": ["Charges from +1 to −1 were calculated, in a supercell of 48 atoms whose images lie 10.0 Å apart. There, at one mean-value k-point, away from Γ, VASP relaxed eleven defect structures with PBEsol, and then, with r²SCAN, the best at each charge that the defect held. A relaxation stops, often at its first step in the second functional, once it is predicted to gain under 4 meV more in the first or 8 meV in the second, and that gain is counted. One that runs out of steps may have up to 50 meV left. The size correction (after Kumagai and Oba) uses a static permittivity of 13 to 21 by axis.", "Only its likeliest places were calculated, so a lower one may have been missed. Only the nearest neighbours are listed, so longer bonds may be left out.", "In our tests on nine oxides of Zn, Cd or main-group metals, DD-RSH-CAM's gap was always wider than the measured one, by 0.7 eV on average. So this gap may be too wide, and levels may lie nearer one edge or both than is given.", "The remaining notes are on the crystal's structure and ground state.", "The gap in r²SCAN is typically 20 to 30% too narrow, by our tests."], "caution": "The crystal's structure or ground state is in some doubt; see the notes after the results.", "structure": {"cell": {"a": 3.484, "b": 12.075, "c": 5.985}, "sites": [["Ba", "4c", 0, 0.3717, 0.25], ["Mg", "4c", 0, 0.1039, 0.25], ["O", "4a", 0, 0, 0], ["O", "4c", 0, 0.6887, 0.25]], "relaxed_in": "r²SCAN", "starting_structure": "a calculated one from the Open Quantum Materials Database"}, "values": {"host_band_gap_eV": 6.24, "stable_charges": [1, -1], "transition_levels": [{"charges": "+1/-1", "above_valence_band_eV": 4.72, "below_conduction_band_eV": 1.52}]}, "ground_state": {"method": "r²SCAN", "program": "our DFT code", "energy_above_hull_meV_per_atom": 72, "magnetic_order": "none"}, "notes_on_the_results": {"notes": ["VASP then ran DD-RSH-CAM on three of the defect's structures and on the perfect cell, with the atoms held. Those are the states that were stable in r²SCAN or might become so, and the hybrid hasn't tested any other charge. The valence-band top is the perfect cell's highest level, moved by r²SCAN's step from its k-point to the true top, and the gap of 6.2 eV is DD-RSH-CAM's by our DFT code. DD-RSH-CAM's share of exact exchange falls from 100% at short range to 28% at long range, which is the inverse of the crystal's electronic permittivity, and is half way between at 0.4 Å.", "As the Fermi level rises through the gap, the defect's charge goes from +1 to −1. (+1/−1) lies 4.72 eV above the valence-band top and 1.52 eV below the conduction-band bottom. It takes more than one electron at once (negative U), and there the charge 0 lies 0.84 eV higher.", "Counting from the valence-band top, the study from r²SCAN's energies, in HSE06's gap of 4.7 eV, has (+1/−1) at 3.52 eV. That puts (+1/−1) 1.16 eV below HSE06's conduction-band bottom.", "At a charge of +1, it has 1 O at 1.01 Å. At a charge of −1, it has 1 Mg at 1.81 Å and 3 Ba at 2.43 to 2.49 Å.", "The remaining notes are on the crystal's structure and ground state.", "The crystal's relaxation began in space group Pnma with 16 atoms in the primitive cell, and ended within 0.03 Å of the higher symmetry of space group Cmcm.", "Another structure of this formula, one from the Materials Project in space group P3_121, lies 17 meV per atom below the crystal."]}, "run_times": {"this_property": ["Our DFT code, r²SCAN DFPT permittivity and Born charges with their ground state (8 atoms, 80 k-points, further k-points of its own for the field's response): 18 s on 4 vCPUs (AMD EPYC).", "Our DFT code, RPA@r²SCAN dielectric matrix at one q-point with its ground state (8 atoms, 6 k-points, 1,130 empty bands, 150 eV screening cutoff): 18 s on 16 vCPUs (Intel Xeon).", "Our DFT code, DD-RSH-CAM single point (8 atoms, 48 k-points): 22 s on 16 vCPUs (Intel Xeon).", "Our DFT code, DD-RSH-CAM's screened stand-in single point with band energies (8 atoms, 48 k-points, bands at 1 k-point): 23 s on 16 vCPUs (Intel Xeon).", "Our DFT code, r²SCAN single point (8 atoms, 80 k-points): 7 s on 4 vCPUs (Intel Xeon).", "Our DFT code, HSE06 single point with band energies (8 atoms, 48 k-points, bands at 1 k-point): 15 s on 16 vCPUs (Intel Xeon).", "Our DFT code, r²SCAN single point with band energies (8 atoms, 162 k-points, bands at 4 k-points): 9 s on 4 vCPUs (Intel Xeon).", "Our DFT code, r²SCAN DFPT Γ-point phonons, permittivity and Born charges with their ground state (8 atoms, 80 k-points, further k-points of its own for the field's response): 12 s on 16 vCPUs (AMD EPYC).", "pydefect, finite-size charge corrections, 14 runs: 1 to 3 s each on 4 vCPUs, summing to 23 s.", "Its runs, timed or not, include those on the perfect crystal, and the semilocal search for the defect's structures."]}}